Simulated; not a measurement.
{"formula": "C4H6CuO5", "space_group": "Pmn2_1", "property": "effective masses", "method": {"name": "r²SCAN+rVV10 without spin–orbit coupling or phonons, as the bare bands' conductivity masses, averaged over each edge's carriers at 300 K", "program": "The DFT code and BoltzTraP2 26.3.1", "known_error": "We have no test on magnets or on bands as narrow as its electrons' and holes', whose masses depend strongly on the functional, and whose real carriers often hop as small polarons."}, "notes": ["The layers lie in the ac plane.", "A carrier's mass is the harmonic mean over directions.", "The distance to the next band is the least at one k-point, among the states within 0.1 eV of the edge.", "A density-of-states mass is that of one band with both spins which would hold as many carriers.", "The moments are held in their order, which a real crystal may have lost at 300 K. Another order, even of nearly the same energy, can halve or double a heavy mass.", "Values are capped at 50 mₑ. A heavier mass is only rough, and the interpolation's noise can make it far too light.", "Coordinates of k are in the reciprocal axes of the conventional cell.", "The remaining notes are on the crystal's structure and ground state.", "r²SCAN binds monovalent Cu in oxides too weakly against divalent Cu and the metal, by about 0.1 eV for each Cu atom in our test against measurement. So it makes Cu₂O unstable against CuO and Cu, though the real one is stable.", "Without a U, the gap in r²SCAN+rVV10 of a compound with moments on an open d shell can be several times too narrow.", "r²SCAN+rVV10 can choose the wrong magnetic order, or give one to a crystal that really has none."], "caution": "Some of these results are doubtful; see the notes after them.", "structure": {"cell": {"a": 7.031, "b": 6.029, "c": 6.579}, "sites": [["Cu", "2a", 0, 0.0851, 0], ["H", "2a", 0, 0.4732, 0.5446], ["H", "2a", 0, 0.5861, 0.0872], ["H", "4b", 0.1103, 0.8575, 0.7054], ["H", "4b", 0.1264, 0.3275, 0.3547], ["C", "2a", 0, 0.427, 0.3843], ["C", "2a", 0, 0.631, 0.2492], ["C", "4b", 0.1769, 0.7748, 0.275], ["O", "2a", 0, 0.8006, 0.7784], ["O", "4b", 0.1958, 0.9478, 0.1667], ["O", "4b", 0.2005, 0.2842, 0.9028]], "relaxed_in": "r²SCAN+rVV10", "starting_structure": "a measured one from the Crystallography Open Database"}, "values": {"electron_mass_mₑ": 7.7, "electron_masses_by_direction_mₑ": {"along a": 3.1, "along c": 17, "along b": "over 50"}, "electron_mass_within_layers_mₑ": 5.3, "electron_density_of_states_mass_mₑ": 8.5, "effective_density_of_conduction_states_at_300_K_per_cm3": 6.2e+20, "conduction_bottom_at": "near k = (0.4, 0.5, 0.01)", "distance_to_the_next_conduction_band_of_its_spin_eV": 0.0, "distance_to_the_conduction_bottom_of_the_other_spin_eV": 2.45, "hole_mass_mₑ": 16, "hole_masses_by_direction_mₑ": {"along c": 9.7, "along a": 21, "along b": 30}, "hole_mass_within_layers_mₑ": 13, "hole_density_of_states_mass_mₑ": 11, "effective_density_of_valence_states_at_300_K_per_cm3": 8.6e+20, "valence_top_at": "zone-boundary point k = (0, 0.5, 0)", "distance_to_the_next_valence_band_of_its_spin_eV": 0.0, "distance_to_the_valence_top_of_the_other_spin_eV": 0.05}, "ground_state": {"method": "r²SCAN+rVV10", "program": "dft", "energy_above_hull_meV_per_atom": 114, "magnetic_order": "ferromagnetic", "kind_of_order_is_decided_in_this_method": false}, "notes_on_the_results": {"notes": ["Electrons, whose edge lies at a point near k = (0.4, 0.5, 0.01): 3.11 mₑ along a, 17.3 along c and 88 along b, with a harmonic mean of 7.69. Within the layers the mass runs from 3.11 mₑ along a to 17.3 along c, with a harmonic mean of 5.28. Their density-of-states mass, that of one band with both spins which would hold as many carriers as all their valleys do, is 8.46 mₑ. At the edge's own wavevector, the next band of its spin lies 0.07 eV higher. Among the states within 0.1 eV of the edge, that vertical distance falls to zero. The other spin's edge lies about 2.45 eV higher.", "The gap of these bands, 1.61 eV, is well under HSE06's, 4.06, but HSE06 can overstate the gaps of such compounds, so either may be the nearer.", "The remaining notes are on the crystal's structure and ground state.", "Its volume ends 5% smaller than in the measured structure from which it began. The calculation leaves out thermal and zero-point expansion.", "The magnetic order is undecided, since the lowest states are too close to rank with confidence."]}, "run_times": {"this_property": ["r²SCAN+rVV10 single point with band energies, 7 runs (32 atoms, 160 k-points, spin-polarised): from 22 s (bands at 1 k-point) to 67 s (bands at 320 k-points) on 16 vCPUs (AMD EPYC), summing to 5.5 min.", "BoltzTraP2, band interpolation and Boltzmann transport (32 atoms, 6 bands, 547 irreducible k-points): 14 s on 4 vCPUs (Intel Xeon).", "Together these used 89 vCPU-minutes."]}}